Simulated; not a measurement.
{"formula": "Ca3Cr2Si3O12", "space_group": "Ia-3d", "property": "relaxed structure and ground state", "method": {"name": "r²SCAN", "program": "VASP 6.6.1", "in_general": "The crystal is relaxed with density functional theory in VASP, a plane-wave PAW code, using r²SCAN, a meta-GGA functional, with spin. DFT starts from a learned potential's guess (PET-MAD or PET-OMat) where that lies near the starting structure, and from the starting structure too where the guess goes far. A few collinear magnetic orders are tried wherever a moment survives, and the relaxation keeps the starting symmetry unless such an order lowers it. All this is at 0 K, for perfectly ordered crystals, without zero-point energy, spin–orbit coupling, a Hubbard U or long-range dispersion forces. VASP gives the energies, forces and stresses, and our own optimiser moves the atoms and the cell, with the stress corrected for the finite cutoff."}, "values": {"volume_Å3_per_atom": 10.8, "density_g_per_cm3": 3.85, "formation_energy_eV_per_atom": -3.099, "cohesive_energy_eV_per_atom": 6.14, "band_gap_eV": 3.39, "least_direct_gap_eV": 3.39, "magnetic_order": "antiferromagnetic", "net_spin_moment_μB_per_formula_unit": 0.0, "largest_atomic_spin_moment_μB": 2.44}, "structure": {"cell": {"a": 12.001}, "sites": [["Ca", "24c", 0.125, 0, 0.25], ["Cr", "16a", 0, 0, 0], ["Si", "24d", 0.375, 0, 0.25], ["O", "96h", 0.0392, 0.0478, 0.6544]], "relaxed_in": "r²SCAN", "starting_structure": "a measured one from the Crystallography Open Database", "before_relaxation": {"space_group": "Ia-3d", "cell": {"a": 11.997}, "sites": [["Ca", "24c", 0.125, 0, 0.25], ["Cr", "16a", 0, 0, 0], ["Si", "24d", 0.375, 0, 0.25], ["O", "96h", 0.0392, 0.0477, 0.6543]]}}, "measured": ["Measured at an unlisted temperature: a = 11.997 Å (Andrut and Wildner, Physics and Chemistry of Minerals, 2002; COD 9007149). The relaxed volume is 0.1% larger. In the measured cell, the relaxed fractional coordinates put every atom within 0.01 Å of its measured place."], "notes_on_the_results": {"notes": ["Relaxed Ca₃Cr₂Si₃O₁₂: space group Ia-3d, 80 atoms in the primitive cell, 10.80 Å³ per atom, 3.85 g/cm³", "Neighbours: Ca has 8 O (4 at 2.35 and 4 at 2.50 Å). Cr has 6 O at 2.00 Å [CrO₆ octahedron]. Si has 4 O at 1.64 Å [SiO₄ tetrahedron, angles 102 to 113°]. O has 1 Si at 1.64 Å, 1 Cr at 2.00 Å (Si–O–Cr 134°) and 2 Ca at 2.35 and 2.50 Å. The shortest Ca–Si distance is 3.00 Å, Ca–Cr 3.35 Å, Cr–Si 3.35 Å, Ca–Ca 3.67 Å and Si–Si 3.67 Å.", "Formation energy: −3.099 eV per atom, from fcc Ca (space group Fm-3m), antiferromagnetic bcc Cr (space group Im-3m), Si (space group Fd-3m) and O₂ molecules.", "Magnetism: antiferromagnetic, with no net moment. Spins are opposed in all of the Cr–Cr pairs at 5.20 Å and in none at 6.00 Å. The spins form alternating (100) layers, 3.0 Å apart. The moments within atomic spheres, whose radii are about 0.4 of each atom's shortest bond and so grow with it, are Cr ±2.44 μB. A doubled cell would be over our limit of 80 atoms, so spins that are one cell apart were parallel in every start.", "This is the lowest state found from five collinear starts. On the structure relaxed from parallel spins, rougher runs with fewer k-points give the states these energies in meV per Cr, by the share of Cr–Cr pairs that are opposed: this order (all at 5.20 Å), −1.7; parallel, 0; half at 5.20 Å, +0.2; no moments, +2950. With the full k-points, and relaxed only where that promised a gain, this state lies 1.7 meV per Cr below parallel spins. Relaxing this order promised next to no gain, so its structure is the one to which the parallel start relaxed. In the list, the state at +2950 is a metal.", "Band gap (r²SCAN): 3.39 eV, direct, at H. The conduction bands are as low at a point near k = (0.67, 0, 0), to within 0.01 eV. Here k is in the reciprocal axes of the conventional cell."]}, "run_times": {"this_calculation": ["The learned potential PET-OMat, first guess at the structure, which DFT may not use (80 atoms): 15 s on 4 vCPUs (Intel Xeon).", "VASP, r²SCAN single point, 4 runs (80 atoms, 2×2×2 k-mesh, light settings): from 37 min to 72 min (spin-polarised) on 4 vCPUs (AMD EPYC), summing to 4.1 h.", "VASP, r²SCAN single point, 4 runs (80 atoms, spin-polarised): from 23 min (2×2×2 k-mesh, light settings) to 36 min (3×3×3 k-mesh) on 16 vCPUs (Intel Xeon), summing to 1.9 h.", "The learned potential PET-OMat, finite-difference Hessian to precondition DFT's relaxation (80 atoms): 14 s on 4 vCPUs (Intel Xeon).", "VASP, r²SCAN relaxation (80 atoms, 2×2×2 k-mesh, spin-polarised, 2 steps): 35 min on 16 vCPUs (Intel Xeon).", "VASP, r²SCAN single point with band energies (80 atoms, 3×3×3 k-mesh, bands at 21 k-points, spin-polarised): 3.1 h on 16 vCPUs (AMD EPYC).", "Together these used 105 vCPU-hours."]}}